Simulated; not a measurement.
{"formula": "TiGeTe3", "space_group": "Pnma", "property": "electric field gradients and quadrupole couplings", "method": {"name": "r²SCAN+rVV10", "program": "dft", "known_error": "These runs use's own PAW data, which differ from the ground state's."}, "notes": ["The gradients are for atoms at rest. Vzz is the tensor's principal value of largest size. A coupling is the size of eQVzz/h, for the isotope's tabulated quadrupole moment Q (Stone, IAEA, INDC(NDS)-0833, 2021). A site's number counts its element's sites in the structure's order.", "Spin–orbit coupling is left out, which can move the gradients at and beside Te. In our tests it moved some heavy elements' by next to nothing, and Bi's in Bi₂Se₃ by over half.", "The remaining notes are on the crystal's structure and ground state.", "The ground state's band edges weren't searched for again with spin–orbit coupling, so its gap with that may be too wide. The ground state's two gaps alone don't show whether spin–orbit coupling has inverted the bands."], "caution": "Some of these results are doubtful; see the notes after them.", "values": {"sites": {"Ti": {"Vzz_1e21_V_per_m2": -2.16, "asymmetry": 0.28, "Vzz_axis": "at 53° to its shortest bond (to Te)", "isotope": "49Ti", "quadrupole_coupling_size_MHz": 12.9, "highest_NQR_line_MHz": 2.75}, "Ge": {"Vzz_1e21_V_per_m2": -2.35, "asymmetry": 0.79, "isotope": "73Ge", "quadrupole_coupling_size_MHz": 11.1, "highest_NQR_line_MHz": 1.76}, "Te1": {"Vzz_1e21_V_per_m2": -7.17, "asymmetry": 0.0}, "Te2": {"Vzz_1e21_V_per_m2": 25.6, "asymmetry": 0.21}, "Te3": {"Vzz_1e21_V_per_m2": -23.6, "asymmetry": 0.18}}}, "structure": {"cell": {"a": 10.02, "b": 3.909, "c": 14.886}, "sites": [["Ti", "4c", 0.1517, 0.25, 0.0414], ["Ge", "4c", 0.0667, 0.25, 0.6421], ["Te", "4c", 0.0112, 0.25, 0.8841], ["Te", "4c", 0.1762, 0.25, 0.4733], ["Te", "4c", 0.2735, 0.25, 0.2099]], "relaxed_in": "r²SCAN+rVV10", "starting_structure": "a calculated one from the Alexandria database"}, "ground_state": {"method": "r²SCAN+rVV10", "program": "dft", "energy_above_hull_meV_per_atom": 45, "magnetic_order": "none"}, "notes_on_the_results": {"notes": ["At Ge, Te1, Te2 and Te3, a coarser mesh of k-points may change the gradient by up to a quarter, or by 0.04 × 10²¹ V/m² where it is small.", "The remaining notes are on the crystal's structure and ground state.", "The ground state's bands, in r²SCAN+rVV10, touch or overlap only slightly, and that functional can close a real gap."]}, "run_times": {"this_property": ["r²SCAN+rVV10 single point with electric field gradients (20 atoms, 360 k-points): 82 s on 16 vCPUs (Intel Xeon).", "r²SCAN+rVV10 single point with electric field gradients on a coarser k-mesh as a check (20 atoms, 168 k-points): 3.1 min on 4 vCPUs (Intel Xeon).", "Together these used 34 vCPU-minutes."]}}